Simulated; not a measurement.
{"formula": "Cm2PoS2", "space_group": "P-3m1", "property": "band gap", "method": {"name": "HSE06, without phonons or spin–orbit coupling, but for the values that name the coupling", "program": "dft", "known_error": "We have no test on such magnets, and in our tests on four magnetic dioxides of actinides HSE06 missed the measured gap by 0.3 eV on average."}, "notes": ["That is with the moments along c, and is only an estimate, since a magnet's band edges may be other states in the two methods.", "The remaining notes are on the crystal's structure and ground state.", "Rough estimates, from structures that learned potentials relaxed, put some other structures of this formula higher, and DFT didn't calculate them.", "Nearly all the compounds of Cm and Po from which the hull is built are copies of like elements' compounds, so a missing competing phase is likelier than usual.", "r²SCAN+rVV10 can choose the wrong magnetic order, or give one to a crystal that really has none."], "values": {"band_gap_eV": 2.33, "gap_type": "indirect", "valence_top_at": "Γ", "conduction_bottom_at": "K", "least_direct_gap_eV": 2.85, "least_direct_gap_at": "Γ", "band_gap_with_spin_orbit_eV": 1.74}, "structure": {"cell": {"a": 4.587, "c": 7.781}, "sites": [["Cm", "2d", "1/3", "2/3", 0.2727], ["Po", "1a", 0, 0, 0], ["S", "2d", "1/3", "2/3", 0.634]], "relaxed_in": "r²SCAN+rVV10", "starting_structure": "a guess, made by putting other elements into another crystal's structure, with its cell estimated from like compounds, by learned potentials and a fit to DFT's volumes"}, "ground_state": {"method": "r²SCAN+rVV10", "program": "dft", "energy_above_hull_meV_per_atom": 0, "band_gap_eV": 1.83, "band_gap_with_spin_orbit_eV": 1.24, "magnetic_order": "antiferromagnetic"}, "notes_on_the_results": {"notes": ["The gap with spin–orbit coupling is HSE06's, less the 0.59 eV that the coupling takes from the gap in r²SCAN+rVV10 on this structure."]}, "run_times": {"this_property": ["HSE06 single point with band energies (5 atoms, 75 k-points, bands at 7 k-points, spin-polarised): 1.8 min on 16 vCPUs (AMD EPYC)."]}}